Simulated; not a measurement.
{"formula": "YMnW2O8", "space_group": "P1", "property": "Bader charges", "method": {"name": "r²SCAN+U (U = 1.7 eV on Mn and 3 eV on W), with Bader's analysis of the density", "program": "our DFT code", "known_error": "In our tests on over 100 crystals, our DFT code's and VASP's mean charges of an element differed by 0.01 e in the median, and by about 0.3 e at most, in perchlorates, where our DFT code's match a calculation with all the electrons."}, "notes": ["Sites are numbered by element in the order of the structure's list, and are given only where an element's atoms differ by 0.05 e or more.", "A Bader charge is not an oxidation state: in a salt it's usually smaller, and in an alloy it also counts how the atoms share the space.", "Our own script averages the atoms' charges, and gives any maximum of the density on a bond between two like atoms of a non-metal or metalloid to those atoms.", "The values leave out spin–orbit coupling.", "The remaining notes are on the crystal's structure and ground state.", "The gap in r²SCAN+U may be too narrow, but a U on Mo or W can also open a gap in a crystal that is really a metal.", "The magnetic orders were compared without spin–orbit coupling, which is strong on W, and can change which is lowest.", "r²SCAN+U can choose the wrong magnetic order, or give one to a crystal that really has none."], "caution": "The crystal's structure or ground state is in some doubt; see the notes after the results.", "values": {"mean_charges_e": {"Y": 2.32, "Mn": 1.56, "W": 3.0, "O": -1.23}, "charges_of_unlike_sites_e": {"W1": 2.82, "W2": 3.17, "O1": -1.23, "O2": -1.15, "O3": -1.29, "O4": -1.28, "O5": -1.31, "O6": -1.09, "O7": -1.23, "O8": -1.31}, "mean_basin_volumes_Å3": {"Y": 12.2, "Mn": 11.3, "W": 9.5, "O": 13.5}}, "structure": {"cell": {"a": 5.148, "b": 5.76, "c": 6.102, "alpha": 67.38, "beta": 65.44, "gamma": 87.18}, "sites": [["Y", "1a", 0, 0, 0], ["Mn", "1a", 0.5315, 0.6026, 0.9559], ["W", "1a", 0.2517, 0.6356, 0.5302], ["W", "1a", 0.784, 0.2951, 0.5034], ["O", "1a", 0.18, 0.4208, 0.3323], ["O", "1a", 0.2509, 0.904, 0.2599], ["O", "1a", 0.2579, 0.7501, 0.7867], ["O", "1a", 0.3818, 0.2985, 0.7214], ["O", "1a", 0.696, 0.6463, 0.3257], ["O", "1a", 0.7601, 0.1862, 0.2796], ["O", "1a", 0.7714, -0.0145, 0.759], ["O", "1a", 0.8632, 0.4446, 0.7592]], "relaxed_in": "r²SCAN+U (U = 1.7 eV on Mn and 3 eV on W)", "starting_structure": "a calculated one from the Alexandria database"}, "ground_state": {"method": "r²SCAN+U", "program": "our DFT code", "energy_above_hull_meV_per_atom": 70, "magnetic_order": "antiferromagnetic", "kind_of_order_is_decided_in_this_method": false}, "notes_on_the_results": {"notes": ["The remaining notes are on the crystal's structure and ground state.", "The magnetic order is undecided, since the lowest states are too close to rank with confidence.", "The gap depends on the order: in r²SCAN+U and on the same k-points, another state, with a net moment of 4.0 μB per formula unit, has a gap that is 0.06 eV narrower."]}, "run_times": {"this_property": ["Our DFT code, r²SCAN+U single point with Bader charges (24 atoms, 144 k-points, spin-polarised): 2.5 min on 16 vCPUs (Intel Xeon)."]}}